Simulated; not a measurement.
{"formula": "Nb2O2(SO4)3", "space_group": "Pna2_1", "property": "point defect", "of": {"defect": "interstitial Nb"}, "method": {"name": "HSE06 supercell at one k-point, with the atoms held where r²SCAN left them after a search in PBEsol, and corrected for its size", "program": "VASP 6.6.1, with our DFT code for the band gap and the permittivities, and pydefect 0.10.1 for the correction"}, "notes": ["Charges from +5 to −1 were calculated, in a supercell of 76 atoms whose images lie 8.7 Å apart. There, at one mean-value k-point, away from Γ, VASP relaxed 26 defect structures with PBEsol, and then, with r²SCAN, the best at each charge that the defect held. A relaxation stops, often at its first step in the second functional, once it is predicted to gain under 4 meV more in the first or 8 meV in the second, and that gain is counted. One that runs out of steps may have up to 50 meV left. The size correction (after Kumagai and Oba) uses a static permittivity of 5.2 to 10.8 by axis.", "Each charge's spin was chosen at a k-point that splits degenerate levels, and in PBEsol unless another came close there, so a higher one may be the true one. Only its likeliest places were calculated, so a lower one may have been missed. Only the nearest neighbours are listed, so longer bonds may be left out.", "The remaining notes are on the crystal's structure and ground state.", "In a wide-gap oxide of Ti, V, Nb, Ta, Mo or W, the gap in r²SCAN is typically 0 to 15% below the measured edge of absorption, by our tests."], "caution": "Some of these results are doubtful; see the notes after them.", "structure": {"cell": {"a": 9.964, "b": 11.889, "c": 8.686}, "sites": [["Nb", "4a", 0.0646, 0.1242, 0], ["Nb", "4a", 0.1193, 0.6205, 0.0459], ["S", "4a", 0.0542, 0.1392, 0.4323], ["S", "4a", 0.1675, 0.496, 0.6546], ["S", "4a", 0.2413, 0.3562, 0.1101], ["O", "4a", 0.0074, 0.0389, 0.5185], ["O", "4a", 0.0386, 0.7667, 0.9661], ["O", "4a", 0.0533, 0.4615, 0.5463], ["O", "4a", 0.0581, 0.1161, 0.2694], ["O", "4a", 0.0691, 0.1312, 0.8069], ["O", "4a", 0.1141, 0.5739, 0.7689], ["O", "4a", 0.1234, 0.6497, 0.2348], ["O", "4a", 0.1282, 0.8218, 0.5386], ["O", "4a", 0.137, 0.281, 0.0421], ["O", "4a", 0.1869, 0.1733, 0.4917], ["O", "4a", 0.2121, 0.4693, 0.0445], ["O", "4a", 0.2368, 0.3996, 0.7109], ["O", "4a", 0.2425, 0.3546, 0.2736], ["O", "4a", 0.2459, 0.0627, 0.0427]], "relaxed_in": "r²SCAN", "starting_structure": "a measured one from the Crystallography Open Database"}, "values": {"host_band_gap_eV": 4.75, "stable_charges": [5, 4, 3, 2, 1, 0], "transition_levels": [{"charges": "+5/+4", "above_valence_band_eV": 1.52, "below_conduction_band_eV": 3.23}, {"charges": "+4/+3", "above_valence_band_eV": 2.24, "below_conduction_band_eV": 2.51}, {"charges": "+3/+2", "above_valence_band_eV": 2.56, "below_conduction_band_eV": 2.19}, {"charges": "+2/+1", "above_valence_band_eV": 3.12, "below_conduction_band_eV": 1.63}, {"charges": "+1/0", "above_valence_band_eV": 3.33, "below_conduction_band_eV": 1.42}]}, "ground_state": {"method": "r²SCAN", "program": "our DFT code", "energy_above_hull_meV_per_atom": 0, "magnetic_order": "none"}, "notes_on_the_results": {"notes": ["VASP then ran HSE06 on six of the defect's structures and on the perfect cell, with the atoms held. Those are the states that were stable in r²SCAN or might become so, with any other spin that lay lowest in PBEsol but that neither of the two could hold, and the hybrid hasn't tested any other charge. The valence-band top is the perfect cell's highest level, moved by r²SCAN's step from its k-point to the true top, and the gap of 4.7 eV is HSE06's by our DFT code.", "As the Fermi level rises through the gap, the defect's charge goes from +5 to +4, then +3, then +2, then +1, then 0. (+5/+4) lies 1.52 eV above the valence-band top and 3.23 eV below the conduction-band bottom. (+4/+3) lies 2.24 eV above the valence-band top and 2.51 eV below the conduction-band bottom. (+3/+2) lies 2.56 eV above the valence-band top and 2.19 eV below the conduction-band bottom. (+2/+1) lies 3.12 eV above the valence-band top and 1.63 eV below the conduction-band bottom. (+1/0) lies 3.33 eV above the valence-band top and 1.42 eV below the conduction-band bottom. No negative state was found to be stable in the gap.", "Counting from the valence-band top, the study from r²SCAN's energies, in the same gap, has (+5/+4) at 1.76 eV; (+4/+3) at 1.82 eV; (+3/+2) at 2.66 eV; (+2/0) at 3.64 eV.", "At a charge of +3, it has 5 O at 1.83 to 2.10 Å, and one S atom has moved 1.4 Å away from it. At a charge of +2, with one unpaired electron and 52% of the atoms' spin on one Nb, it has 5 O at 1.84 to 2.10 Å, and one S atom has moved 1.4 Å away from it. At a charge of +4, with one unpaired electron and 72% of the atoms' spin on one Nb, it has 6 O at 1.97 to 2.20 Å, and one O atom has moved 1.1 Å towards it. At a charge of +1, with two unpaired electrons and 49% of the atoms' spin on one Nb, it has 6 O at 1.93 to 2.35 Å, and one O atom has moved 1.0 Å towards it. At a charge of +5, it has 6 O at 1.91 to 2.15 Å, and one O atom has moved 1.2 Å towards it.", "At a charge of +2, HSE06 leaves a force of 0.9 eV/Å, net of any in the perfect cell, on an atom, so that state might gain up to some tenths of an eV by relaxing.", "Where Nb has a partly filled d or f shell, its levels are less sure, since its structures and spins come from semilocal functionals, and a hybrid too can misplace such a shell. At a charge of +5 the correction for the cell's size is 5.3 eV. It takes the charge as a point, and hasn't been tested here at so high a charge, so what rests on that state is less sure than usual.", "In r²SCAN another spin lay about as low at a charge of 0. The hybrid may not have been run with that spin, so such a charge may be more stable than it seems here.", "The charge +1 is stable by only 0.10 eV, which is within this method's error, so it may not be stable at all. In such a compound of Nb, HSE06's gap may be too wide as well as too narrow, and the levels' depths err with it."], "on_the_method": {"known_error": "This sort of defect wasn't checked systematically, but donors' levels deeper than 0.1 eV were 0.3 eV from measured ones on average, and anion vacancies' 0.5 eV."}}, "run_times": {"this_property": ["Our DFT code, r²SCAN single point (76 atoms, 12 k-points): 90 s on 4 vCPUs (Intel Xeon Platinum 8124M).", "Our DFT code, HSE06 single point with band energies (76 atoms, 4 k-points, bands at 3 k-points): 6.2 min on 32 vCPUs (Intel Xeon).", "Our DFT code, r²SCAN single point with band energies (76 atoms, 24 k-points, bands at 4 k-points): 94 s on 4 vCPUs (Intel Xeon 6975P-C).", "Our DFT code, r²SCAN DFPT Γ-point phonons, permittivity and Born charges with their ground state (76 atoms, 12 k-points, further k-points of its own for the field's response): 11 min on 16 vCPUs (Intel Xeon 6975P-C).", "pydefect, finite-size charge corrections, 34 runs: 2 to 4 s each on 4 vCPUs, summing to 73 s.", "Its runs, timed or not, include those on the perfect crystal, and the semilocal search for the defect's structures."]}}